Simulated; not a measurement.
{"property": "XPS core-level shifts at a defect", "host": "bixbyite Y₂O₃", "formula": "Y2O3", "space_group": "Ia-3", "defect": "Ge on a site of Y next to an interstitial O", "symbol": "Ge_Y–O_i(+1)", "charge": 1, "series": ["Core-level shifts of Ge in bixbyite Y₂O₃", "Core-level shifts of the host's atoms around a guest on a site of Y next to an interstitial O in bixbyite Y₂O₃"], "method": "Every value is calculated by DFT, and not measured, in the plane-wave PAW program VASP 6.6.1. The cell has 160 sites, on a lattice from r²SCAN in our DFT code, with one mean-value k-point, a cutoff of 410 eV, a finer grid for the density than usual and the PAW files Ge_d_GW, O and Y_sv. The start is the lowest state of this charge in an earlier search of many sites, shapes and spins, in r²SCAN and HSE06. Its relaxation is in the meta-GGA r²SCAN, as a closed shell. That state's bonds, charges and core levels are used to choose at most three atoms, within 5.5 Å of the defect. On that structure, r²SCAN, the screened hybrid HSE06 and the GGA PBEsol give each one's binding energy as the difference of two total energies (ΔSCF), without and with a whole core hole. Its electron leaves the cell, the valence electrons relax, and the atoms and the other core electrons are held. The hole has no spin, and there is no spin–orbit coupling. Such an energy holds a constant of the PAW file, so only its shift is given, from a reference in the same supercell. Our own code aligns each cell with the perfect one by its far atoms' core levels, and takes out the potential of a charged defect's images, as Kumagai and Oba's point charges (Phys. Rev. B 89, 195205) in the crystal's calculated static permittivity. Bader charges are from critic2, with the smooth valence density summed in the whole density's basins, so they can differ from all-electron ones. The warm-ups start from neutral atoms' density, which in a charged cell draws a harmless warning from VASP's mixer (BRMIX).", "definitions": "A positive shift is to a higher binding energy. It's that between two peaks of one sample, with one Fermi level, in the limit of few defects. A defect that moves the Fermi level also moves all the peaks together, which isn't counted. A charged defect's own potential is counted, with no screening by free carriers or by a nearby defect of the other sign. The initial-state part is from the Kohn–Sham core level in the ground state, and the screening part is the rest, which is negative where the electrons screen the hole better than at the reference. The final state is the one that an SCF with a closed shell reached, and there are no satellites, widths or intensities. Few atoms lie beside a dilute defect, so a shift doesn't show that its peak could be seen. A small v is a vacancy.", "lab_check": "This method missed its lab check, whose mark was a mean miss of 25%. On 36 shifts of a host's atom with one or two known bonds changed, r²SCAN's mean miss was 0.63 eV, or 56% of the measured shifts' mean size (59% in HSE06 and 52% in PBEsol). Of the 34 that were measured at 0.3 eV or more, it gave 33 the right sign and 1 almost no shift, but it gave the smaller shift of Si–H in silicon the wrong sign. All are lines of O, C, Si, Ge or As, so no metal's line was checked, and none was measured at a lone defect in a bulk crystal. They are of the same bond at a surface, at an interface or in a film, where its strain, screening and charge differ. Our shift was too large in 13 of the 14 where our defect was charged (mostly O–H), and too small in 15 of the 22 where it was neutral. On 6 shifts between two forms of a guest, mostly in heavily doped or implanted samples, r²SCAN's mean miss was 2.55 eV (89%), with every sign right. Most of that miss is from two shifts in SiO₂ between forms of opposite charge, which it made about 2.5 times too large.", "known_error": "In our tests in r²SCAN, a cell about twice as large moved 35 shifts at 16 charged defects by a mean 0.02 eV (1.5% of their mean size) and at most 0.08, and 12 shifts at 6 neutral ones by a mean 0.04 eV (6%) and at most 0.15, at a deep defect in silicon. A cutoff of 600 eV with harder PAW files for the light elements moved 20 shifts by a mean 0.01 eV (0.7%). Like atoms' core levels in the perfect cells differ by up to 0.04 eV, and mostly by under 0.01, so a shift of under 0.1 eV means little. Searching 61 defects again, with three times the random moves, found a lower state at 7 of their 183 stable charges (4%).", "lines": [{"line": "Ge 2p", "atom": "Ge2", "which": "the defect's own Ge", "neighbours_in_r²SCAN": "5 O at 1.82 to 1.99 Å", "Bader_charge_in_r²SCAN_e": 2.41, "against": "the line of Ge_Y(+1) in the same crystal", "shift_eV": {"r²SCAN": 0.05, "HSE06": 0.08, "PBEsol": 0.03}, "agreement_between_methods": "The three methods agree that it's within 0.1 eV of zero. They span 0.05 eV.", "parts_in_r²SCAN_eV": {"initial_state": 0.14, "screening": -0.09}, "alignment_and_images_included_in_r²SCAN_eV": 0.02, "reference_sites_in_r²SCAN": [{"neighbours": "4 O at 1.82 Å", "Bader_charge_e": 2.39}]}, {"line": "O 1s", "atom": "O1", "which": "part of the defect itself, on no site of O's own or sharing one", "neighbours_in_r²SCAN": "1 O at 1.48 Å, 1 Ge at 1.92 Å and 2 Y at 2.48 to 2.69 Å", "Bader_charge_in_r²SCAN_e": -0.72, "against": "the line of O in the perfect crystal", "shift_eV": {"r²SCAN": 3.44, "HSE06": 3.58, "PBEsol": 3.27}, "agreement_between_methods": "The three methods agree on the sign. They span 0.31 eV, or 9% of their mean size.", "parts_in_r²SCAN_eV": {"initial_state": 3.4, "screening": 0.04}, "alignment_and_images_included_in_r²SCAN_eV": 0.24, "reference_sites_in_r²SCAN": [{"neighbours": "4 Y at 2.25 to 2.33 Å", "Bader_charge_e": -1.47}]}, {"line": "Y 3d", "atom": "Y9", "which": "the Y whose bonds the defect changes most, or one of several such, which is on or near a site of its own, 2.7 Å from the nearest part of the defect", "neighbours_in_r²SCAN": "7 O at 2.18 to 2.69 Å", "Bader_charge_in_r²SCAN_e": 2.22, "against": "the line of Y on the same kind of site in the perfect crystal", "shift_eV": {"r²SCAN": 0.28, "HSE06": 0.29, "PBEsol": 0.26}, "shift_from_the_mean_line_of_all_its_sites_eV": {"r²SCAN": 0.25, "HSE06": 0.27, "PBEsol": 0.24}, "agreement_between_methods": "The three methods agree on the sign. They span 0.03 eV, or 11% of their mean size.", "parts_in_r²SCAN_eV": {"initial_state": 0.28, "screening": 0.0}, "alignment_and_images_included_in_r²SCAN_eV": 0.23, "reference_sites_in_r²SCAN": [{"share": 0.25, "neighbours": "6 O at 2.28 Å", "Bader_charge_e": 2.21, "shift_from_the_mean_eV": 0.08}, {"is_this_atom's": true, "share": 0.75, "neighbours": "6 O at 2.25 to 2.33 Å", "Bader_charge_e": 2.2, "shift_from_the_mean_eV": -0.03}]}], "structure_in_r²SCAN": {"shape": "One O lies between the sites, with 1 O at 1.48 Å, 1 Ge at 1.92 Å and 2 Y at 2.48 to 2.69 Å. One Ge lies 0.38 Å from a 6-fold site of Y, with 5 O at 1.82 to 1.99 Å. Those two atoms are 1.92 Å apart. The site of Y that holds Ge is of kind 2 of 2, which has 6 O at 2.25 to 2.33 Å in the perfect crystal.", "largest_force_eV_per_Å": 0.03, "triplet_above_the_closed_shell_at_this_structure_and_k_point_eV": 3.7, "nearest_and_most_shifted_atoms": {"columns": "atom, x, y and z (Å from the defect's middle), Bader charge (e), and initial-state shift (eV; Ge 2p, O 1s and Y 3d) from its own site in the perfect crystal, or for one of the defect's own atoms from its reference", "rows": ["O1 0.119 0.834 -0.464 -0.72 +3.40", "Ge2 -0.119 -0.834 0.464 +2.41 +0.14", "O3 1.135 0.931 -1.531 -0.78 +2.69", "O4 -1.430 -1.598 -0.548 -1.40 +1.17", "O5 0.677 -1.768 1.842 -1.39 +1.20", "O6 -1.276 0.223 1.513 -1.38 +0.93", "O7 1.202 -1.755 -0.704 -1.41 +0.93", "Y8 -0.295 2.526 -2.236 +2.21 +0.20", "Y9 2.420 2.098 0.122 +2.22 +0.28", "O10 1.606 1.107 1.881 -1.43 -0.28", "O11 1.035 3.711 -0.728 -1.47 +0.13", "O12 -1.382 0.848 -3.257 -1.46 +0.23", "O13 -1.887 3.321 -0.844 -1.46 +0.16", "Y14 2.561 -0.625 -2.242 +2.22 +0.30", "Y15 -0.208 -2.853 -2.221 +2.20 +0.48", "Y16 -2.816 2.087 0.755 +2.22 +0.51", "Y17 2.416 -3.162 0.768 +2.20 +0.59"]}, "references": {"Ge_Y(+1)": "One Ge lies on a 6-fold site of Y, with 4 O at 1.82 Å. The site of Y that holds Ge is of kind 2 of 2, which has 6 O at 2.25 to 2.33 Å in the perfect crystal."}, "primitive_cell_Å": ["5.3045 5.3045 5.3045", "5.3045 -5.3045 -5.3045", "-5.3045 5.3045 -5.3045"], "supercell_matrix": [[-1, 1, 0], [0, -1, 1], [1, 2, 1]], "nearest_image_Å": 15}, "run_times": ["r²SCAN relaxation in VASP, with core levels and a triplet's single point, 2 runs (160 to 161 atoms): 1,400 to 1,749 s each on 16 vCPUs (AMD EPYC, Intel Xeon).", "r²SCAN relaxation of the perfect cell in VASP, with core levels (160 atoms): 748 s on 16 vCPUs (AMD EPYC).", "r²SCAN single point in VASP, and its Bader charges in critic2, 3 runs (160 to 161 atoms): 552 to 1,003 s each on 16 vCPUs (AMD EPYC).", "r²SCAN single points without a core hole and with each, in VASP, from a semilocal warm-up, 4 runs (160 to 161 atoms): 994 to 1,885 s each on 16 vCPUs (AMD EPYC, Intel Xeon).", "HSE06 single point without a core hole, in VASP, from a semilocal warm-up, 3 runs (160 to 161 atoms): 3,229 to 5,679 s each on 16 vCPUs (AMD EPYC, Intel Xeon).", "HSE06 single point with a core hole, in VASP, from a semilocal warm-up, 7 runs (160 to 161 atoms): 2,237 to 4,831 s each on 16 vCPUs (AMD EPYC, Intel Xeon).", "PBEsol single points without a core hole and with each, in VASP, from a semilocal warm-up, 4 runs (160 to 161 atoms): 345 to 1,089 s each on 16 vCPUs (AMD EPYC).", "PBEsol single point without a core hole, in VASP, from a semilocal warm-up (160 atoms): 372 s on 16 vCPUs (AMD EPYC)."]}